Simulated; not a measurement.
{"formula": "Sr2CaP2", "space_group": "Ibam", "property": "point defect", "of": {"defect": "La on Sr's site"}, "method": {"name": "r²SCAN+rVV10 supercell at one k-point, searched from several starting structures in PBEsol, corrected for its size, and set against HSE06's band edges", "program": "VASP 6.6.1, with our DFT code for the band edges and the permittivity, and pydefect 0.10.1 for the correction"}, "notes": ["Charges from +1 to −3 were calculated, in a supercell of 50 atoms whose images lie 11.9 Å apart. There, at one mean-value k-point, away from Γ, VASP relaxed 19 defect structures with PBEsol, and then, with r²SCAN+rVV10, the best at each charge that the defect held. A relaxation stops, often at its first step in the second functional, once it is predicted to gain under 4 meV more in the first or 8 meV in the second, and that gain is counted. One that runs out of steps may have up to 50 meV left. The size correction (after Kumagai and Oba) uses a static permittivity of 11 to 43 by axis.", "Where La has a partly filled d or f shell, its levels are less sure, since r²SCAN misplaces such a shell.", "Only the nearest neighbours are listed, so longer bonds may be left out.", "The remaining notes are on the crystal's structure and ground state.", "The gap in r²SCAN+rVV10 is typically 20 to 30% too narrow, by our tests."], "caution": "Some of these results are doubtful; see the notes after them.", "structure": {"cell": {"a": 7.665, "b": 11.888, "c": 6.544}, "sites": [["Sr", "8j", 0.1401, 0.3535, 0], ["Ca", "4a", 0, 0, 0.25], ["P", "8j", 0.2471, 0.1105, 0]], "relaxed_in": "r²SCAN+rVV10", "starting_structure": "a calculated one from the Alexandria database"}, "values": {"host_band_gap_eV": 1.96, "stable_charges": [1, 0], "further_charges_may_be_stable": true, "transition_levels": [{"charges": "+1/0", "above_valence_band_eV": null, "below_conduction_band_eV": null}], "formation_energy_with_fermi_level_at_valence_band_top_eV": {"+1": -0.44, "0": null, "-1": 3.22, "-2": 5.37}, "formation_energy_with_fermi_level_in_mid_gap_eV": 0.54, "growth_for_these_energies": {"favours_the_defect": "most", "chemical_potentials_from_elements_at_0_K_eV": {"La": -1.32, "Sr": -0.41}, "in_equilibrium_with": ["the phases into which the crystal would decompose, in its place", "solid Sr₃P₂ from the Materials Project", "solid Sr₅P₃ (structure by analogy)", "solid Sr₃LaP₃ from our own calculations"]}, "unpaired_electrons": {"+1": 0, "0": 1}}, "ground_state": {"method": "r²SCAN+rVV10", "program": "our DFT code", "energy_above_hull_meV_per_atom": 49, "magnetic_order": "none"}, "notes_on_the_results": {"notes": ["Aligned by the mean electrostatic potential, HSE06's valence-band top lies 0.29 eV below r²SCAN+rVV10's, and its conduction-band bottom 0.13 eV above r²SCAN+rVV10's, whose gap is 1.54 eV with the supercell's settings. Unless it is said below, a deep level stays put while those edges move, so its depth changes by that edge's shift.", "It isn't known whether the defect can turn negative.", "At a charge of +1, it has 5 P at 2.89 to 3.24 Å and 2 Ca at 3.67 Å, where Sr had 5 P at 3.00 to 3.41 Å and 2 Ca at 3.65 Å. At a charge of 0 the defect has the localised electron. 39% of its orbital is on one La, with 9% on one Sr nearby. The La's 5 bonds to P, of 2.89 to 3.24 Å, lengthen by between 0.00 and 0.08 Å.", "These energies put the crystal 49 meV per atom above its competing phases of other formulas, so it is taken as level with them, which narrows the chemical potentials' range or fixes them.", "The following capture's numbers are only for information, and aren't settled, since the energy of one of its two charges isn't. At a charge of 0 the defect can capture a hole from the valence-band top, which frees 1.65 eV. The atoms then move, by 2.0 amu^½ Å in mass-weighted distance, and give 0.24 eV to phonons, so the emission peaks at 1.40 eV. Of that relaxation, 0.15 eV is the correction for the cell's size, mostly for the ions' polarisation beyond it. The motion and its forces are only those within the cell. By the forces that set off that motion, the phonons' mean energy is 26 meV, and so the Huang–Rhys factor is 9.5. That makes the band 0.19 eV wide at half its height in the cold, and 0.28 eV at 300 K. The two states' parabolas cross 2.0 eV up, which is the classical barrier to capture without light. Any error in HSE06's gap passes into these energies.", "At a charge of 0 the electron settles on La, whose empty 4f levels r²SCAN puts too low, so that charge's energy and levels aren't settled.", "These numbers aren't settled, and are only for information. With the Fermi level at the valence-band top, the formation energy came out at 1.21 eV at a charge of 0. A localised carrier's energy is from an orbital of the distorted cell without it, and moves with its band edge from r²SCAN to HSE06. Counted from the valence-band top, the runs put the level (+1/0) at 1.65 eV.", "With the Fermi level at the valence-band top, the formation energy is 8.30 eV at a charge of −3. By these runs that charge is never stable, and in a larger cell the defect may not keep it.", "With the Fermi level less than 0.44 eV above the valence-band top its energy is below zero, so it would form until it had pushed the Fermi level back."], "on_the_method": {"known_error": "Twenty donors' levels were 0.15 eV from measured ones on average, but the seven deeper than 0.1 eV were 0.4 off and the worst 1.4; formation energies were 0.5 eV off for Schottky and Frenkel pairs, nearly all in halides, and a like calculation of neutral oxygen vacancies was 0.8 eV off."}}, "run_times": {"this_property": ["Our DFT code, r²SCAN single point, 2 runs (10 atoms): 6 s (32 k-points) and 10 s (144 k-points) on 4 vCPUs (AMD EPYC).", "Our DFT code, r²SCAN single point with band energies, 3 runs (10 atoms): from 7 s (32 k-points, bands at 4 k-points) to 14 s (32 k-points, bands at 63 k-points) on 4 vCPUs, summing to 33 s.", "Our DFT code, HSE06 single point with band energies (10 atoms, 32 k-points, bands at 1 k-point): 48 s on 16 vCPUs (Intel Xeon).", "Our DFT code, r²SCAN DFPT Γ-point phonons, permittivity and Born charges with their ground state (10 atoms, 48 k-points, further k-points of its own for the field's response): 56 s on 16 vCPUs (AMD EPYC).", "Our DFT code, r²SCAN DFPT Γ-point phonons with their ground state (10 atoms, 240 k-points): 97 s on 16 vCPUs (Intel Xeon).", "pydefect, finite-size charge corrections, 28 runs: 2 to 3 s each on 4 vCPUs, summing to 66 s.", "Its runs, timed or not, include those on the perfect crystal, and any on an element, but not those behind its hull of competing phases."]}}